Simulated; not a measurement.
{"formula": "MnF2", "space_group": "P4_2/mnm", "property": "the elastic constants, and the bulk, shear and Young's moduli", "method": {"name": "small strains, starting from the crystal as relaxed in PBE", "program": "our DFT code", "run_in": "PBE", "as_run": ["Our DFT code strained the relaxed crystal, in PBE."], "in_general": "The cell is strained slightly along each independent direction, its atoms are relaxed, and the elastic constants are read from the stresses, in the ground state's own method and magnetic order. The moduli are Hill's means for a dense polycrystal at 0 K. They say how a perfect crystal gives at first, and nothing of when it yields or breaks. Our DFT code, VASP or ABINIT gives the forces and stresses, and our own scripts fit the constants to them. Outside our DFT code they also relax the atoms, and they correct VASP's stress for its cutoff."}, "notes": ["Our DFT code strained the relaxed crystal, in PBE."], "structure": {"cell": {"a": 4.937, "c": 3.321}, "sites": [["Mn", "2a", 0, 0, 0], ["F", "4f", 0.3035, 0.3035, 0]], "relaxed_in": "PBE", "starting_structure": "a measured one from the Crystallography Open Database"}, "values": {"bulk_modulus_in_GPa": 84, "shear_modulus_in_GPa": 27, "Young's_modulus_in_GPa": 74}, "notes_on_the_results": {"notes": ["Elastic constants in GPa (atoms relaxed under strains of about 1%, x along a and y in the plane of a and b): C₁₁ = 97.0, C₁₂ = 74.8, C₁₃ = 68.9, C₃₃ = 150, C₄₄ = 25.5, C₆₆ = 61.4.", "A polycrystal, by Hill's mean: bulk modulus 84.2 GPa, shear modulus 27.2 GPa, Young's modulus 73.6 GPa, Poisson's ratio 0.35."]}, "run_times": {"this_calculation": ["Our DFT code, PBE relaxation in a fixed cell for the elastic constants, 2 runs (6 atoms, 216 k-points, spin-polarised, 3 steps): 23 s each on 16 vCPUs (Intel Xeon).", "Our DFT code, PBE relaxation in a fixed cell for the elastic constants, 3 runs (6 atoms, 216 k-points, spin-polarised): from 8 s (1 step) to 16 s (4 steps) on 4 vCPUs (Intel Xeon), summing to 40 s.", "Together these used 15 vCPU-minutes."]}}